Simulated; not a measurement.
{"formula": "Na4Ce3TbS8", "space_group": "R-3m", "property": "orbital make-up of the electronic states", "method": {"name": "r²SCAN, with Löwdin's projections of the states", "program": "our DFT code", "known_error": "In our tests on 61 crystals, our DFT code and VASP agreed within 0.05 eV on a centre and 1 point on a share nine times in ten, but another choice of orbitals often changes a share by 10 to 60% of itself, and typically moves a centre by 0.1 eV, or by 0.3 for an early metal's d and 0.7 for a metal's p."}, "notes": ["Our DFT code projects the states on free atoms' orbitals, made orthogonal by Löwdin's method, and our own script averages over energy, so counts and shares are approximate.", "A shell's centre is the mean energy of the middle 80% of its filled states, over all its element's atoms, and its marks are the means around their 10% and 90% points. Its count includes its share of the bonds, so a formally empty shell has one too.", "The shares of the highest filled and the lowest empty state are means over any states that are degenerate with them. Those within 0.3 eV can differ, since a flatter band nearby can outweigh that state.", "The rest of the states lies in shells that aren't named, such as most elements' outer s, or in no orbital, as between the atoms. Most metals' empty p shells aren't projected on, so their neighbours' counts and shares take in part of that weight.", "The d shells of Ce and Tb are wide enough to take in part of the neighbours' states, so their weight in the filled states can be too high.", "These states are calculated without spin–orbit coupling, which would split Ce 4f.", "The remaining notes are on the crystal's structure and ground state.", "Tb is calculated as trivalent, with its 4f electrons held in the core, so their moment and levels are left out. Its PAW file is pslibrary's, regenerated with an added f projector that was set by agreement with VASP.", "r²SCAN leaves the 4f electron of trivalent Ce at the Fermi level, which can make an insulator a metal. A partly filled 4f shell has several states in r²SCAN, and a calculation can end in one that is up to 0.1 eV per atom above the lowest.", "Beside the open 4f shell of trivalent Ce, Eu or Yb, the gap in r²SCAN usually opens at the 4f levels, and was 4 to 8 times too narrow in our tests on five oxides.", "r²SCAN can choose the wrong magnetic order, or give one to a crystal that really has none."], "caution": "The crystal's structure or ground state is in some doubt; see the notes after the results.", "values": {"filled_shells": {"Ce 5d": {"electrons_per_atom": 1.7, "centre_eV": null, "lower_mark_eV": null, "upper_mark_eV": -2.8}, "Ce 4f": {"electrons_per_atom": 1.2, "centre_eV": -0.34, "lower_mark_eV": -2.6, "upper_mark_eV": 0.0}, "Tb 5d": {"electrons_per_atom": 1.7, "centre_eV": null, "lower_mark_eV": null, "upper_mark_eV": -2.9}, "S 3p": {"electrons_per_atom": 4.8, "centre_eV": -3.2, "lower_mark_eV": -4.2, "upper_mark_eV": -2.4}}, "shares_within_0.3_eV_of_the_valence_band_top_percent": {"Ce 4f": 99, "Ce 5d": 1}, "shares_within_0.3_eV_of_the_conduction_band_bottom_percent": {"Ce 4f": 81, "Ce 5d": 11, "Tb 5d": 4, "S 3p": 2, "the rest": 3}, "shares_of_the_highest_filled_state_percent": {"Ce 4f": 100}, "shares_of_the_lowest_empty_state_percent": {"Ce 5d": 58, "Tb 5d": 23, "S 3p": 9, "the rest": 10}, "other_spins_edge_below_the_valence_band_top_eV": 2.04, "other_spins_edge_above_the_conduction_band_bottom_eV": 0.14, "top_and_bottom_have_opposite_spins": false}, "structure": {"cell": {"a": 8.249, "c": 19.869}, "sites": [["Na", "3a", 0, 0, 0], ["Na", "9e", 0.5, 0, 0], ["Ce", "9d", 0.5, 0, 0.5], ["Tb", "3b", 0, 0, 0.5], ["S", "6c", 0, 0, 0.2455], ["S", "18h", 0.1626, 0.8374, 0.5774]], "relaxed_in": "r²SCAN", "starting_structure": "a calculated one from the Alexandria database"}, "ground_state": {"method": "r²SCAN", "program": "our DFT code", "energy_above_hull_meV_per_atom": 4, "magnetic_order_without_the_4f_moments_of_Tb": "ferromagnetic", "kind_of_order_is_decided_in_this_method": false}, "notes_on_the_results": {"notes": ["Part of Ce 5d lies far down, among the s bands, which pull its lower mark down to −12.9 eV, and can pull its centre too, which comes out at −4.56 eV, so neither is given as a value.", "Part of Tb 5d lies far down, among the s bands, which pull its lower mark down to −12.5 eV, and can pull its centre too, which comes out at −4.47 eV, so neither is given as a value.", "Energies are from the valence-band top, and states are counted down to −12 eV, or −17 for Ce 5d, Tb 5d and S 3p. A shell may have gaps between its marks, so its centre is a mean and needn't be a level. Weight in a distant band can pull a mark far out, and the centre too.", "The remaining notes are on the crystal's structure and ground state.", "The magnetic order is undecided, since the lowest states are too close to rank with confidence.", "The gap depends on the order: in r²SCAN and on the same k-points, another state, with opposed spins and no net moment, has a gap that is 0.06 eV wider."]}, "run_times": {"this_property": ["Our DFT code, r²SCAN single point with density of states (16 atoms, 5×5×5 k-mesh, 9×9×9 k-mesh for the density of states, spin-polarised): 4.2 min on 16 vCPUs (Intel Xeon)."]}}